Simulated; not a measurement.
{"formula": "NbN", "space_group": "P-6m2", "property": "dilute substitutional solute", "of": {"solute": "Ir"}, "method": {"name": "r²SCAN supercell, relaxed in a fixed cell and corrected for its strain", "program": "dft", "known_error": "In pure non-magnetic metals, plain r²SCAN missed 22 measured heats of solution by 0.13 eV on average and up to 0.5, 32 changes of volume by 0.6 Å³ and up to 3.8, with transition metals' the worst, and 18 bindings with a vacancy by 0.07 eV and up to 0.2, and all three heats at saturation were 0.3 to 0.7 eV too high; no compound was checked."}, "notes": ["One atom of Ir took the place of one of Nb or N in a supercell of 64 atoms that repeats every 9.7 Å, and the atoms were relaxed in the fixed cell. Each of two unlike sites was calculated.", "No site between the atoms was calculated. Each relaxation kept its starting symmetry, so a lower form with less would have been missed. Zero-point motion and the entropy of vibrations are left out.", "The remaining notes are on the crystal's structure and ground state.", "A real form can lie above another if it is made at high pressure or temperature. DFT can also misrank two forms, as r²SCAN puts rutile above anatase, and hcp Co above bcc."], "values": {"replaces": "Nb", "heat_of_solution_from_its_element_eV": 3.16, "chemical_potential_of_the_replaced_atom_for_that_heat_from_its_element_eV": -1.63, "heat_of_solution_at_saturation_eV": 3.52, "change_of_volume_Å3_per_solute_atom": 0.4}, "structure": {"cell": {"a": 2.953, "c": 2.877}, "sites": [["Nb", "1a", 0, 0, 0], ["N", "1d", "1/3", "2/3", 0.5]], "relaxed_in": "r²SCAN", "starting_structure": "a calculated one from the Materials Project"}, "ground_state": {"method": "r²SCAN", "program": "dft", "energy_above_hull_meV_per_atom": 6, "magnetic_order": "none"}, "notes_on_the_results": {"notes": ["Its heat of solution on Nb is 3.16 eV, counted from fcc Ir (space group Fm-3m). That is for the growth of the host that favours the solute most, with a chemical potential, counted from the element at 0 K, of −1.63 eV for Nb, in equilibrium with N₂ gas at 1000 K and 1 bar. It would be 7.18 eV on N, in the growth that favours each. So those differences aren't site preferences. In a growth in which the host is poorest in Nb, the Ir prefers the site of Nb to that of N by 5.16 eV. In a growth in which the host is poorest in N, the Ir prefers the site of Nb to that of N by 2.87 eV. At saturation the heat on Nb is 3.52 eV, with chemical potentials, counted from the elements at 0 K, of −0.36 eV for Ir and −1.63 eV for Nb, in equilibrium with N₂ gas at 1000 K and 1 bar and solid NbIr₃ from the Materials Project. The higher that is, the less dissolves.", "Relaxing moves the nearest atoms: 6 N by 0.04 to 0.17 Å outwards. By the cell's stress and the host's bulk modulus, each atom of Ir would swell the crystal by 0.4 Å³, or 4% of a mean atom's volume. The Ir has next to no moment.", "The remaining notes are on the crystal's structure and ground state.", "The crystal lies 6 meV per atom above another structure of this formula, one built by analogy with a form of TaN, in space group P-62m."]}, "run_times": {"this_property": ["Choice of a supercell: 4 s on 16 vCPUs (AMD EPYC).", "r²SCAN single point, 3 runs (2 atoms, 6,912 k-points): 8 to 14 s each on 4 vCPUs (AMD EPYC), summing to 32 s.", "r²SCAN single point, 4 runs (64 atoms): from 54 s (3×3×3 k-mesh, spin-polarised) to 3.2 min (6×6×6 k-mesh) on 16 vCPUs (AMD EPYC), summing to 8.1 min.", "r²SCAN relaxation in a fixed cell, 4 runs (64 atoms, 3×3×3 k-mesh): from 41 s (4 steps) to 58 s (7 steps) on 16 vCPUs (AMD EPYC), summing to 3.2 min.", "Together these used 3.1 vCPU-hours.", "Its runs, timed or not, include those on the perfect crystal, but not any shared ones behind its elements' energies and its competing phases."]}}